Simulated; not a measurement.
{"series": "Impurities in place of the oxide's cation at interface 1, in a stack of amorphous HfO₂ between TaN(001) electrodes with 4.8 more O per nm², by the element", "what_changes": "the element", "about": "These values are gathered from the members' own records, and the series may have further members that aren't given here. A pair of members is compared in the methods that have both. The methods disagree on it if two put it in opposite orders, each by more than any stated margin, and it's otherwise too close to tell if one is within that margin. Signs are counted likewise. A percentage is null where the mean size is within the margin. Agreement between methods doesn't show that they're right.", "quantities": [{"quantity": "the formation energy at the electrode's Fermi level, with atoms from their elements, in eV", "methods_and_checks": ["Plane-wave PAW DFT, with waves that fade out about a cutoff of 510 eV and end at 561, a shifted 2×2×1 k-mesh and 0.2 eV of Gaussian smearing, extrapolated to none. The meta-GGA r²SCAN relaxed all the atoms, and so did the screened hybrid HSE06 for a defect that was put over 3.5 Å into the oxide. The other values, with the meta-GGA LAK's and the GGA PBEsol's, are single points on r²SCAN's structures. Each functional's last run had a search for lower electronic states, and a free spin unless a note says otherwise. A hybrid gives the oxide the widest gap of these, and is the least suited to the metal. Against 10 measured barriers for electrons, in stacks with stoichiometric interfaces, HSE06 was 1.34 eV off on average (42% of their size), mostly too low. That failed our check, as it did no better between like cases than predicting no change. Against 8 measured barriers for electrons, in stacks with oxidised interfaces, HSE06 was 0.80 eV off on average (25% of their size), mostly too low. That failed our check, as it did no better between like cases than predicting no change. A defect's shift of the barrier had the measured sign in 9 of 9 cases in HSE06, as a median over sites, though 7 of those medians were under 0.1 eV. No formation energy or size of a shift was checked. The cell is neutral, so any charge on the defect comes from the electrodes, whose Fermi level sets it. Every value is for this cell's 8.0 × 10¹³ defects per cm², with no correction to a lone defect. Inside the oxide that density favours smaller charges, lowers a positive defect's levels and raises a negative one's. No value has vibrations or temperature. The site lies 2.6 Å from the electrode's outer plane at interface 1, where Hf194 had six O and one N."], "members": [{"member": "Al", "note": "In r²SCAN the bonding also changed over 5 Å from the defect (Hf148–O182 and N106–Ta116), which is particular to this model, and the bands' shifts include that dipole.", "HSE06": 1.91, "LAK": 1.49, "r²SCAN": 1.93, "PBEsol": 2.34}, {"member": "Si", "note": "In r²SCAN the bonding also changed over 5 Å from the defect (Hf299–O312), which is particular to this model, and the bands' shifts include that dipole. The barrier's shift is this form's, and not the defect's in general. In r²SCAN another form, in which no atom has left its site, is 0.31 eV higher, and at this cell's density shifts it by −0.01 eV instead of −0.11.", "HSE06": 3.22, "LAK": 3.35, "r²SCAN": 3.31, "PBEsol": 3.06}], "agreement": {"margin": 0.05, "all methods": {"on_each_member's_sign": {"agree": 2, "disagree": 0}, "on_each_pair's_order": {"agree": 1, "disagree": 0}}, "LAK against HSE06": {"on_each_member's_sign": {"agree": 2, "disagree": 0}, "on_each_pair's_order": {"agree": 1, "disagree": 0}, "mean_difference": -0.145, "mean_absolute_difference_as_percent_of_the_mean_size": 10.7, "mean_absolute_difference_in_changes_between_members_as_percent_of_their_mean_size": 42.0}, "r²SCAN against HSE06": {"on_each_member's_sign": {"agree": 2, "disagree": 0}, "on_each_pair's_order": {"agree": 1, "disagree": 0}, "mean_difference": 0.055, "mean_absolute_difference_as_percent_of_the_mean_size": 2.1, "mean_absolute_difference_in_changes_between_members_as_percent_of_their_mean_size": 5.3}, "PBEsol against HSE06": {"on_each_member's_sign": {"agree": 2, "disagree": 0}, "on_each_pair's_order": {"agree": 1, "disagree": 0}, "mean_difference": 0.135, "mean_absolute_difference_as_percent_of_the_mean_size": 11.5, "mean_absolute_difference_in_changes_between_members_as_percent_of_their_mean_size": 45.0}}}, {"quantity": "the shift of the electron barrier at the nearer interface, in eV", "methods_and_checks": ["Plane-wave PAW DFT, with waves that fade out about a cutoff of 510 eV and end at 561, a shifted 2×2×1 k-mesh and 0.2 eV of Gaussian smearing, extrapolated to none. The meta-GGA r²SCAN relaxed all the atoms, and so did the screened hybrid HSE06 for a defect that was put over 3.5 Å into the oxide. The other values, with the meta-GGA LAK's and the GGA PBEsol's, are single points on r²SCAN's structures. Each functional's last run had a search for lower electronic states, and a free spin unless a note says otherwise. A hybrid gives the oxide the widest gap of these, and is the least suited to the metal. Against 10 measured barriers for electrons, in stacks with stoichiometric interfaces, HSE06 was 1.34 eV off on average (42% of their size), mostly too low. That failed our check, as it did no better between like cases than predicting no change. Against 8 measured barriers for electrons, in stacks with oxidised interfaces, HSE06 was 0.80 eV off on average (25% of their size), mostly too low. That failed our check, as it did no better between like cases than predicting no change. A defect's shift of the barrier had the measured sign in 9 of 9 cases in HSE06, as a median over sites, though 7 of those medians were under 0.1 eV. No formation energy or size of a shift was checked. The cell is neutral, so any charge on the defect comes from the electrodes, whose Fermi level sets it. Every value is for this cell's 8.0 × 10¹³ defects per cm², with no correction to a lone defect. Inside the oxide that density favours smaller charges, lowers a positive defect's levels and raises a negative one's. No value has vibrations or temperature. The site lies 2.6 Å from the electrode's outer plane at interface 1, where Hf194 had six O and one N."], "members": [{"member": "Al", "note": "In r²SCAN the bonding also changed over 5 Å from the defect (Hf148–O182 and N106–Ta116), which is particular to this model, and the bands' shifts include that dipole.", "HSE06": 0.1, "LAK": 0.11, "r²SCAN": 0.11, "PBEsol": 0.11}, {"member": "Si", "note": "In r²SCAN the bonding also changed over 5 Å from the defect (Hf299–O312), which is particular to this model, and the bands' shifts include that dipole. The barrier's shift is this form's, and not the defect's in general. In r²SCAN another form, in which no atom has left its site, is 0.31 eV higher, and at this cell's density shifts it by −0.01 eV instead of −0.11.", "HSE06": -0.12, "LAK": -0.12, "r²SCAN": -0.11, "PBEsol": -0.1}], "agreement": {"margin": 0.02, "all methods": {"on_each_member's_sign": {"agree": 2, "disagree": 0}, "on_each_pair's_order": {"agree": 1, "disagree": 0}}, "LAK against HSE06": {"on_each_member's_sign": {"agree": 2, "disagree": 0}, "on_each_pair's_order": {"agree": 1, "disagree": 0}, "mean_difference": 0.005, "mean_absolute_difference_as_percent_of_the_mean_size": 4.5, "mean_absolute_difference_in_changes_between_members_as_percent_of_their_mean_size": 4.5}, "r²SCAN against HSE06": {"on_each_member's_sign": {"agree": 2, "disagree": 0}, "on_each_pair's_order": {"agree": 1, "disagree": 0}, "mean_difference": 0.01, "mean_absolute_difference_as_percent_of_the_mean_size": 9.1, "mean_absolute_difference_in_changes_between_members_as_percent_of_their_mean_size": 0.0}, "PBEsol against HSE06": {"on_each_member's_sign": {"agree": 2, "disagree": 0}, "on_each_pair's_order": {"agree": 1, "disagree": 0}, "mean_difference": 0.015, "mean_absolute_difference_as_percent_of_the_mean_size": 13.6, "mean_absolute_difference_in_changes_between_members_as_percent_of_their_mean_size": 4.5}}}]}